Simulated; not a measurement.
{"material": "amorphous Fe₆₉Zr₁₃Ni₁₁B₇", "nominal_atomic_percent": {"B": 7.0, "Fe": 69.0, "Ni": 11.0, "Zr": 13.0}, "how_its_cells_were_made": "The learned potential PET-OMat-S 1.0 cooled 4 melts of about 100 atoms (starting temperature 3000 to 3300 K) at 84 to 90 K/ps, with its pressure corrected to DFT's, to 45% of their starting temperature, and then to 300 K in a few ps. VASP, in r²SCAN at one k-point, with collinear spin from a ferromagnetic start, then relaxed each glass's atoms and volume at 0 K. So fast a quench leaves more disorder than a real glass has, and the composition may really crystallise or unmix.", "cell": "Number 2 of 4. One cell's values scatter about the glass's.", "atoms_in_the_cell": {"B": 8, "Fe": 70, "Ni": 11, "Zr": 13}, "structure": {"method": "A learned potential's quench, relaxed in r²SCAN by VASP.", "cubic_cell_side_angstrom": 10.877, "positions_angstrom": {"B": [[3.27, 1.75, 4.32], [5.19, 3.44, 2.93], [2.07, 8.79, 0.57], [9.55, 4.34, 3.13], [10.78, 0.82, 2.54], [6.19, 5.36, 8.66], [2.67, 1.36, 9.58], [5.74, 2.85, 6.67]], "Fe": [[4.65, 4.59, 7.46], [5.49, 3.38, 0.91], [3.57, 4.54, 1.66], [3.21, 6.6, 7.66], [3.42, 3.79, 3.96], [7.26, 3.99, 2.78], [0.38, 7.75, 10.76], [9.37, 8.33, 9.19], [8.36, 4.87, 4.83], [6.84, 6.59, 4.5], [1.87, 1.67, 7.67], [1.4, 4.5, 0.17], [2.45, 5.94, 3.35], [6.24, 0.12, 8.7], [8.28, 4.23, 9.05], [5.69, 3.48, 9.33], [0.12, 4.06, 8.77], [7.31, 2.29, 10.65], [4.71, 10.4, 3.93], [9.79, 1.07, 0.67], [9.18, 2.26, 2.85], [2.71, 3.63, 8.76], [3.34, 10.67, 8.44], [9.58, 4.85, 6.95], [0.46, 9.94, 1.39], [7.24, 8.82, 7.84], [3.83, 1.62, 2.23], [1.41, 2.12, 5.32], [2.53, 6.62, 0.71], [0.8, 2.3, 10.08], [8.43, 6.11, 2.63], [3.22, 2.79, 0.08], [3.03, 10.53, 10.87], [3.7, 2.83, 6.13], [8.65, 10.75, 9.12], [4.7, 7.83, 4.51], [5.25, 7.18, 8.95], [5.26, 5.72, 2.88], [4.43, 1.87, 8.19], [9.36, 2.12, 9.51], [1.57, 1.15, 1.07], [8.49, 6.98, 6.41], [9.82, 8.13, 2.35], [3.23, 0.39, 5.92], [5.98, 6.65, 6.75], [9.22, 9.48, 0.37], [2.81, 8.2, 9.53], [5.71, 0.61, 6.37], [6.64, 8.96, 5.46], [5.28, 1.95, 4.45], [5.0, 9.99, 1.28], [0.06, 5.93, 1.72], [4.03, 5.28, 10.06], [7.84, 6.55, 8.67], [4.96, 1.13, 10.57], [10.02, 5.86, 9.77], [1.83, 0.6, 3.57], [5.8, 4.23, 4.94], [0.35, 9.69, 3.72], [0.82, 10.59, 6.08], [7.15, 10.72, 0.16], [3.92, 7.86, 2.39], [4.02, 5.72, 5.37], [2.53, 9.15, 4.61], [7.14, 4.52, 6.98], [7.06, 8.44, 10.31], [1.38, 7.88, 2.45], [8.85, 7.08, 0.47], [10.2, 0.91, 4.56], [2.8, 9.92, 2.25]], "Ni": [[9.01, 10.54, 2.59], [4.97, 9.45, 9.77], [2.09, 7.11, 5.53], [2.06, 9.03, 7.19], [4.83, 7.51, 0.37], [9.92, 9.69, 7.36], [8.02, 0.07, 6.68], [1.69, 5.94, 9.27], [10.3, 3.48, 4.91], [7.29, 2.12, 7.96], [7.22, 0.01, 4.33]], "Zr": [[6.95, 8.55, 2.38], [0.63, 10.41, 9.44], [6.62, 1.26, 2.25], [7.82, 2.32, 5.31], [10.17, 1.88, 7.19], [9.11, 9.11, 4.97], [0.99, 3.26, 2.73], [6.65, 5.65, 0.28], [0.26, 7.25, 7.57], [9.44, 3.91, 0.68], [10.66, 6.29, 4.42], [1.58, 4.54, 6.41], [4.53, 8.95, 6.88]]}}, "density": {"method": "The volume that VASP's r²SCAN gave after the learned potential's quench.", "known_error": "Against 31 measured amorphous metals it was 3% high on average, and its root-mean-square error in a change was 9%.", "g_per_cm3": 7.52}}